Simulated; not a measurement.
{"defect": "a dangling bond on Ge, backed by two Si and one Ge", "passivant": "OH", "place": "0.9 Å into the Si₀.₂₅Ge₀.₇₅ from interface 1, relaxed Si₀.₂₅Ge₀.₇₅(001) under SiO₂", "stack": "SiO₂ on relaxed Si₀.₂₅Ge₀.₇₅(001)", "series": ["one dangling bond's passivants (at H106, a dangling bond on Ge, backed by two Si and one Ge) in a stack of SiO₂ on relaxed Si₀.₂₅Ge₀.₇₅(001), by the passivant", "OH on the dangling bonds in a stack of SiO₂ on relaxed Si₀.₂₅Ge₀.₇₅(001)", "OH, at the dangling bond that H106 leaves in a stack of SiO₂ on relaxed Si₀.₇₅Ge₀.₂₅(001), and in stacks of the same bonding, by the channel's share of Ge"], "model": "The clean cell has 212 atoms and is 11.2 × 11.2 Å in the plane. It repeats 18 Å of Si₀.₂₅Ge₀.₇₅ and 12 Å of amorphous SiO₂, with no vacuum. In the plane the Si₀.₂₅Ge₀.₇₅ has r²SCAN's lattice constant (a = 5.611 Å). The alloy is ordered, but its atoms that bond to the film's anions are all Si, and those that bear H are Ge. Its band edges are those of a 16-atom cell of another order, which in r²SCAN lay within 0.06 eV (about 10% of the gap) of the mean of six random 64-atom ones. The film is one small, fully bonded network of about 2.2 g/cm³, which stands in for the glass. The channel's atoms with one, two and three bonds to O number 5, 2 and 1 at interface 1, and 4, 3 and 2 at interface 2. The cell has the bonds of a model of SiO₂ on relaxed Si₀.₅Ge₀.₅(001). That is one of 48 networks that were annealed by switching bonds under a model of springs, with four H atoms on chosen sorts of site. The learned potential PET-MAD relaxed the lowest, and r²SCAN chose among eight for a low energy, a clean gap, a small field in the channel and a usual density. The cell was aged until 47 anneals and pushes with PET-MAD proposed nothing that r²SCAN put 0.01 eV lower. r²SCAN then relaxed its atoms and its period. A real interface has many local structures, and this is only one. The alloy's order has two planes of pure Ge and two of half Ge in turn, which a trend with depth will follow.", "method": "Plane-wave PAW DFT in our DFT code, with waves that fade out about a cutoff of 510 eV and end at 561, the one k-point (¼, ¼, ¼) and 0.01 eV of Gaussian smearing. The meta-GGA r²SCAN and the screened hybrid HSE06 each relaxed all the atoms, at a fixed lattice. The learned potential PET-MAD, which knows no charge, relaxed 10 starts of the bare defect and 50 with the passivant, and proposed their forms. Rough neutral single points, and then the relaxed states' orbitals, suggested which charges could be stable with the Fermi level between about -1.6 and 2.5 eV on HSE06's scale below. No charge past ±4 was tried, nor past ±2 in a cell that differs from the clean one only by an O atom or an added H. r²SCAN relaxed the likeliest forms, and any that were built by rule, with the charge +1, 0 or −1 when bare and +2, +1 or 0 with the passivant. In each charge that the passivated one held, it also relaxed any new form among the lowest two that another learned potential found from those forms and 32 or more distortions. For the passivated defect that search had two rounds, whose starts and forms are counted together, repeats included. The second had more and other distortions, and handed up to twice as many forms to r²SCAN. HSE06 relaxed the lowest of them, and further starts. Each charge's lowest state was then solved again with a free spin and a search for lower electronic states. A charge counts only if it stays at the defect, and its periodic images are removed by this study's own solution of Komsa and Pasquarello's model for layered dielectrics. The single points are only of the charges that HSE06 holds. So small a cell can't show a shallow level. A layer's band edges are calculated apart, in the same functional on a k-mesh, and lined up by the potential at its inner atoms. They are the bulk material's, and lack a thin layer's confinement, though a monolayer's are those of the lone sheet. A crystal's have r²SCAN's shift from spin–orbit coupling, which nothing else has, and a glass's lie in the tails of its bands. No energy has vibrations or temperature.", "known_errors": "Against 10 measured activation energies of H₂'s reaction with dangling bonds and of the H's loss, with zero-point terms, HSE06 was 0.35 eV off on average (16% of their size). That missed our marks, but beat predicting no change between like cases. The others' mean misses were: HISS 0.36 eV (17%), r²SCAN 0.39 eV (18%). At the Si and Ge of a channel, its barriers counted from H₂ in the gas were on average 0.33 eV too low (21%), and its energies to free an H atom 0.48 eV too high (18%). Some of the measured barriers count from H₂ dissolved in the oxide, which could move that first error by 0.1 eV (6%) either way. Those are all in Si, SiGe, SiC or SiO₂, and no other material's, passivant's or step's energy was checked. r²SCAN's anharmonic X–H stretches were on average 2.6% from 12 measured ones, some of them on free surfaces. That failed our check, as it did no better between like cases than predicting no change. Against 10 measured levels of dangling bonds at Si and SiC under SiO₂, HSE06 was 0.58 eV off on average (28% of the gap). That failed our check, as it did no better between like cases than predicting no change. On Si its +1/0 levels were on average 0.31 eV too low (28%), and its 0/−1 levels 0.13 eV too high (12%). On SiC those of a C adatom over a second-layer C, which may not be the measured centre, were 2.01 eV too high (62%). Against 46 measured levels of main-group defects in bulk crystals, placed in the middle of such stacks' channels, HSE06 gave a value for 43, and was 0.13 eV off on average (7% of the gap). That missed our marks, but beat predicting no change between like cases. Against 24 measured levels of transition metals placed likewise, HSE06 was 0.18 eV off on average (13% of the gap). That passed our check. Against 9 measured levels in insulators, which are less surely assigned, HSE06 gave a value for 7, and was 0.54 eV off on average (8% of the insulator's calculated gap), mostly too low. That missed our marks, but beat predicting no change between like cases. Against 36 measured valence offsets at insulators, HSE06 was 0.73 eV off on average (36% of their size), mostly too low. That missed our marks, but beat predicting no change between like cases. HSE06's isotropic hyperfine couplings were a median of 22% from 9 measured ones. That missed our marks, but beat predicting no change between like cases. This stack's HSE06 barrier for electrons from Si₀.₂₅Ge₀.₇₅ into amorphous SiO₂, as a mean over its interfaces, is 0.81 eV (26%) under one laboratory's measurement. A 4×4 k-mesh moved r²SCAN's formation energies of seven defects by up to 0.03 eV (about 1%) in a stack on Si that is 12 Å wide, and a Si vacancy's by 0.18 eV (about 5%) in one of 11 Å. The search for forms had one round unless the method says two, and it can miss a lower one, above all in a glass. After one round, a harder search put some charge over 0.1 eV lower in r²SCAN in 18 of 70 random defects, by 0.55 eV on average (19% of those formation energies) and up to 1.3. After two, a third round did so in 8 of 50 others, by 0.47 eV on average (23% of those formation energies) and up to 1.0. A state with fewer than two unpaired electrons had our DFT code's light search for lower electronic states, and its standard one lowered none of 180 such states. In 139 defects, VASP's r²SCAN levels on the same structures differed by 0.02 eV on average (0.8% of the first layer's HSE06 gap). In 73 cases drawn at random, a wider search from another seed found a passivated form over 0.1 eV lower in r²SCAN for 21, by up to 3.44 eV (74% of its binding energy). In 69 cases, VASP's r²SCAN binding energy on the same structures differed by 0.03 eV on average (0.5%).", "notes": ["The stack was built round an H atom at this site, so a larger passivant may have less room than one that was there as the insulator grew.", "In each charge the search preferred forms in which the passivant stays as a cap on that atom. One with other bonds can be lower.", "In HSE06 the passivant isn't only a cap, as it also bonds to other atoms: in charge +2 and +1, Si97. Such a charge's energies aren't those of one bond.", "At a level outside the gap of Si₀.₂₅Ge₀.₇₅, one of the two charges would in time give its carrier to those bands. It stays at the defect here, since this thin cell's gap is wider or its own atoms hold it.", "With the passivant: In HSE06's charge +2 and +1 the defect's rebonding has left Ge100 short of a bond, about 5 Å away and 1.3 Å into the Si₀.₂₅Ge₀.₇₅ from interface 1, relaxed Si₀.₂₅Ge₀.₇₅(001) under SiO₂. In charge +1 an unpaired electron is centred there. A carrier on such an atom counts as staying at the defect, but the place given and the model of the images don't follow it there. "], "conventions": "Edges, levels and orbitals count from each functional's own valence edge of Si₀.₂₅Ge₀.₇₅, where that layer comes nearest to the bare defect. A built-in field makes that edge vary with depth, which moves any energy that changes the charge. A binding energy is what it takes to remove the passivant, and a reaction energy is negative where passivation gives energy off. An energy at an edge or at mid-gap has the Fermi level there in Si₀.₂₅Ge₀.₇₅, and each defect in its lowest held charge. Atoms keep their numbers in the clean stack, added ones follow those, and z runs across the layers. Each near atom is at its periodic image nearest the defect, so a bond may cross the cell's edge. An IAO charge is an atom's charge in our DFT code's intrinsic atomic orbitals.", "band_edges_eV": {"HSE06": {"Si₀.₂₅Ge₀.₇₅": {"valence": 0.0, "conduction": 0.83}, "amorphous SiO₂": {"valence": -4.35, "conduction": 3.12}}, "HISS": {"Si₀.₂₅Ge₀.₇₅": {"valence": 0.0, "conduction": 1.11}, "amorphous SiO₂": {"valence": -4.92, "conduction": 3.62}}, "TASK": {"Si₀.₂₅Ge₀.₇₅": {"valence": 0.0, "conduction": 0.82}, "amorphous SiO₂": {"valence": -4.1, "conduction": 4.4}}, "r²SCAN": {"Si₀.₂₅Ge₀.₇₅": {"valence": 0.0, "conduction": 0.48}, "amorphous SiO₂": {"valence": -3.72, "conduction": 2.64}}, "G₀W₀ from HSE06, in the bulk crystal, on HSE06's scale, with no like correction to the defect's levels": {"known_error": "G₀W₀'s edges aren't shown to be better than the hybrids'. It has no vertex terms or vibrations, its gap of Si is 1.41 eV, or 26% over the 1.12 measured at room temperature, and a start from r²SCAN made seven crystals' gaps 6 to 15% narrower.", "Si₀.₂₅Ge₀.₇₅": {"valence": -0.53, "conduction": 0.48}}}, "binding_energy_eV": {"against a free OH radical": {"with both in charge +1": {"HSE06": 3.61, "HISS": 3.77}, "with both in charge 0": {"HSE06": 3.87, "HISS": 3.93, "r²SCAN": 3.99}, "at the valence edge": {"HSE06": 3.87, "HISS": 3.93, "r²SCAN": 3.99}, "at mid-gap": {"HSE06": 3.68, "HISS": 3.87, "r²SCAN": 3.77}, "at the conduction edge": {"HSE06": 3.26, "HISS": 3.32, "r²SCAN": 3.53}}}, "reaction_energy_at_mid-gap_eV": {"exchanging atoms with O₂ molecules and H₂ molecules": {"HSE06": -3.29, "HISS": -3.64, "r²SCAN": -3.32}, "from H₂O, giving off 1/2 H₂": {"HSE06": -0.67, "HISS": -0.88, "r²SCAN": -0.83}}, "effect on the gap of Si₀.₂₅Ge₀.₇₅": {"bare, it has a deep level in the gap; with the passivant, it is neutral across the gap": ["HSE06", "HISS", "TASK", "r²SCAN"]}, "lowest_held_charges_as_the_Fermi_level_rises_through_that_gap": {"bare": {"HSE06": ["0", "−1"], "HISS": ["0", "−1"], "TASK": ["0", "−1"], "r²SCAN": ["0", "−1"]}, "passivated": {"HSE06": ["0"], "HISS": ["0"], "TASK": ["0"], "r²SCAN": ["0"]}}, "charge_transition_levels_eV": {"bare": {"+1/0": {"HSE06": -0.44, "HISS": -0.37, "TASK": -0.68}, "0/−1": {"HSE06": 0.22, "HISS": 0.5, "TASK": 0.06, "r²SCAN": 0.01}}, "passivated": {"+2/+1, which are never the lowest together in HSE06": {"TASK": -0.4}, "+2/0": {"HSE06": -0.51, "HISS": -0.41, "TASK": -0.77}, "+1/0, which are never the lowest together in HSE06": {"HSE06": -0.7, "HISS": -0.53, "TASK": -1.14, "r²SCAN": -0.83}}}, "agreement_of_the_functionals": {"spread_of_the_binding_energy_at_mid-gap": "0.19 eV, or 5% of HSE06's binding energy", "all_give_the_reaction_with_the_elements_one_sign": true}, "bare_at_mid-gap_in_HSE06": [{"charge": "−1", "net_spin_moment_mu_B": 0, "atoms": [{"atom": "Ge102", "bonds_angstrom": {"Si105": 2.449, "Si94": 2.455, "Ge91": 2.536}, "bond_angles_degrees": [95.0, 96.8, 103.3], "iao_charge": -0.31, "iao_charge_in_the_clean_stack": -0.05}], "largest_move_of_a_host_atom_angstrom": {"within 5 Å": 0.46, "beyond": 0.05}, "localised_orbitals": [{"eV": -0.25, "spin": "both", "filling": 1.0, "share_on_the_near_atoms": 0.53, "largest_shares": {"Ge102": 0.3, "Si94": 0.07}}], "included_correction_for_periodic_images_eV": 0.04}], "passivated_in_HSE06": [{"charge": "+2", "net_spin_moment_mu_B": 0, "atoms": [{"atom": "O213", "bonds_angstrom": {"H214": 0.971, "Si97": 1.767, "Ge102": 2.074}, "bond_angles_degrees": [106.8, 109.5, 139.4], "iao_charge": -0.72}, {"atom": "H214", "bonds_angstrom": {"O213": 0.971}, "iao_charge": 0.42}, {"atom": "Ge102", "bonds_angstrom": {"O213": 2.074, "Si94": 2.42, "Si105": 2.441, "Ge91": 2.488}, "bond_angles_degrees": [103.0, 103.1, 107.5, 112.1, 112.5, 117.7], "iao_charge": 0.25, "iao_charge_in_the_clean_stack": -0.05}, {"atom": "Si97", "bonds_angstrom": {"O195": 1.655, "O213": 1.767, "Ge89": 2.376, "Si90": 2.406}, "bond_angles_degrees": [105.3, 106.8, 106.9, 108.6, 114.3, 114.3], "iao_charge": 0.99, "iao_charge_in_the_clean_stack": 0.59}, {"atom": "Ge100", "bonds_angstrom": {"H107": 1.524, "Si92": 2.363, "Ge93": 2.426}, "bond_angles_degrees": [115.2, 120.6, 124.0], "iao_charge": 0.37, "iao_charge_in_the_clean_stack": 0.01}], "new_bonds_angstrom": {"Si97–O213": 1.77, "Ge102–O213": 2.07, "O213–H214": 0.97}, "broken_bonds_angstrom": {"Si97–Ge100": 4.13}, "largest_move_of_a_host_atom_angstrom": {"within 5 Å": 1.17, "beyond": 0.54}, "included_correction_for_periodic_images_eV": 0.15}, {"charge": "+1", "net_spin_moment_mu_B": 1, "atoms": [{"atom": "O213", "bonds_angstrom": {"H214": 0.97, "Si97": 1.783, "Ge102": 2.059}, "bond_angles_degrees": [107.1, 108.7, 141.0], "iao_charge": -0.72}, {"atom": "H214", "bonds_angstrom": {"O213": 0.97}, "iao_charge": 0.42}, {"atom": "Ge102", "bonds_angstrom": {"O213": 2.059, "Si94": 2.424, "Si105": 2.436, "Ge91": 2.492}, "bond_angles_degrees": [103.2, 103.5, 106.9, 112.7, 112.8, 117.0], "iao_charge": 0.25, "iao_charge_in_the_clean_stack": -0.05}, {"atom": "Ge100", "bonds_angstrom": {"H107": 1.524, "Si92": 2.349, "Ge93": 2.432}, "bond_angles_degrees": [113.7, 117.9, 120.7], "iao_charge": 0.04, "iao_charge_in_the_clean_stack": 0.01}, {"atom": "Si97", "bonds_angstrom": {"O195": 1.654, "O213": 1.783, "Ge89": 2.377, "Si90": 2.406}, "bond_angles_degrees": [101.8, 105.6, 106.3, 110.9, 113.9, 116.9], "iao_charge": 0.97, "iao_charge_in_the_clean_stack": 0.59}], "new_bonds_angstrom": {"Si97–O213": 1.78, "Ge102–O213": 2.06, "O213–H214": 0.97}, "broken_bonds_angstrom": {"Si97–Ge100": 3.76}, "largest_move_of_a_host_atom_angstrom": {"within 5 Å": 1.12, "beyond": 0.24}, "hirshfeld_spins": {"Ge100": 0.53}, "hyperfine_couplings_MHz": [{"atom": "Ge100", "isotope": "Ge-73", "isotropic": -94.7, "principal_values": [-152.2, -66.2, -65.7]}, {"atom": "O195", "isotope": "O-17", "isotropic": -20.6, "principal_values": [-28.4, -16.8, -16.7]}, {"atom": "Ge84", "isotope": "Ge-73", "isotropic": -23.0, "principal_values": [-26.9, -21.3, -20.8]}, {"atom": "Si92", "isotope": "Si-29", "isotropic": -4.6, "principal_values": [-8.6, -4.1, -1.1]}], "localised_orbitals": [{"eV": 0.7, "spin": "down", "filling": 0.0, "share_on_the_near_atoms": 0.53, "largest_shares": {"Si92": 0.05}}], "included_correction_for_periodic_images_eV": 0.07}, {"charge": "0", "net_spin_moment_mu_B": 0, "atoms": [{"atom": "O213", "bonds_angstrom": {"H214": 0.96, "Ge102": 1.8}, "bond_angles_degrees": [113.0], "iao_charge": -0.8}, {"atom": "H214", "bonds_angstrom": {"O213": 0.96}, "iao_charge": 0.39}, {"atom": "Ge102", "bonds_angstrom": {"O213": 1.8, "Si105": 2.415, "Si94": 2.424, "Ge91": 2.503}, "bond_angles_degrees": [100.5, 104.8, 105.7, 108.8, 118.1, 118.1], "iao_charge": 0.37, "iao_charge_in_the_clean_stack": -0.05}], "new_bonds_angstrom": {"Ge102–O213": 1.8, "O213–H214": 0.96}, "largest_move_of_a_host_atom_angstrom": {"within 5 Å": 0.06, "beyond": 0.02}, "included_correction_for_periodic_images_eV": 0.0, "near_atoms_angstrom": {"O213": [-0.46, -0.15], "H214": [0.59, -0.39, 0.75], "Ge102": [-0.87, 0.85, -0.6], "O158": [1.35, 1.86, 1.59], "Si105": [-1.87, 2.14, 1.18], "Si94": [-2.35, -0.36, -2.09], "Ge91": [0.48, 2.47, -1.94], "O155": [2.71, -0.31, 1.81], "O212": [-2.38, -2.46, 0.24], "O195": [2.33, -2.54, 0.72], "Si133": [2.85, 1.27, 1.7], "Si97": [2.49, -2.48, -0.94], "O178": [-0.8, -2.74, 2.41], "O209": [-0.81, 3.25, 1.73], "O150": [-2.61, 1.49, 2.48], "Ge89": [0.55, -3.23, -2.12], "Si90": [3.34, -0.49, -2.03], "Ge86": [-0.92, -1.76, -3.43], "Si101": [-3.56, -1.81, -0.73], "O143": [-2.98, 2.89, 0.29], "Si117": [3.39, -1.76, 1.66]}}], "hydrogen's_vibrations_in_r²SCAN": {"charge": "0", "stretches_with_only_that_bond's_atoms_moving_per_cm": [{"bond": "O213–H214", "length_angstrom": 0.963, "with_H": {"harmonic": 3794, "anharmonic_fundamental": 3626}, "with_D": {"harmonic": 2762, "anharmonic_fundamental": 2672}}]}, "charges_tried_and_not_held_with_the_passivant": {"r²SCAN": {"+2": "a hole lay in the stack's own filled states, wholly or in part"}}, "run_times": ["r²SCAN relaxation in our DFT code, 4 runs (211 to 212 atoms): 55 to 220 s each on 16 vCPUs (AMD EPYC).", "search of the defect's forms with the learned potential PET-MAD, 3 runs (211 to 213 atoms): 167 to 496 s each on 16 vCPUs (AMD EPYC, Intel Xeon).", "r²SCAN single point with a search for lower states in our DFT code, 4 runs (211 to 212 atoms): 135 to 309 s each on 16 vCPUs (AMD EPYC).", "r²SCAN rough single points on the proposed forms in our DFT code, 2 runs (211 to 213 atoms): 83 to 469 s each on 16 vCPUs (AMD EPYC, Intel Xeon).", "HSE06 relaxation in our DFT code, 3 runs (211 to 212 atoms): 237 to 412 s each on 16 vCPUs (AMD EPYC).", "HSE06 single point with a search for lower states in our DFT code, 2 runs (211 to 212 atoms): 38 to 40 s each on one H200.", "HSE06 relaxation in our DFT code (211 atoms): 30 s on one H200.", "HSE06 single point with a search for lower states in our DFT code, 5 runs (211 to 213 atoms): 38 to 42 s each on one H100.", "HISS single point with a search for lower states in our DFT code, 6 runs (211 to 213 atoms): 53 to 76 s each on one H100.", "HISS single point with a search for lower states in our DFT code (211 atoms): 64 s on one H200.", "TASK single point with a search for lower states in our DFT code, 4 runs (211 to 212 atoms): 130 to 435 s each on 16 vCPUs (AMD EPYC).", "r²SCAN relaxation in our DFT code, 9 runs (212 to 213 atoms): 12 to 19 s each on one H100.", "relaxations with a learned potential, and not DFT, 3 runs (213 atoms): 5 to 13 s each on one shared H100.", "r²SCAN single point with a search for lower states in our DFT code, 4 runs (213 atoms): 12 to 19 s each on one H100.", "HSE06 relaxation in our DFT code, 3 runs (213 atoms): 15 to 26 s each on one H100.", "TASK single point with a search for lower states in our DFT code, 3 runs (213 atoms): 13 to 20 s each on one H100.", "r²SCAN displacements of hydrogen in our DFT code (213 atoms): 530 s on 16 vCPUs (AMD EPYC 9755)."]}